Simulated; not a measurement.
{"formula": "LaMnRu", "space_group": "Imma", "property": "electric field gradients and quadrupole couplings", "method": {"name": "r²SCAN", "program": "dft", "known_error": "In our tests on 74 crystals, none a known magnet or with a U, 83 quadrupole couplings lay typically 10% from the measured ones, but small ones can be far off, and in four salts with nearly degenerate d orbitals Fe's Mössbauer splittings were mostly 1.6 to 3 times too large."}, "notes": ["The gradients are for atoms at rest. Vzz is the tensor's principal value of largest size. A coupling is the size of eQVzz/h, for the isotope's tabulated quadrupole moment Q (Stone, IAEA, INDC(NDS)-0833, 2021).", "The gradients are those of the magnetic state, whose order, uneven filling of the orbitals or slight distortion can give a site a gradient or an asymmetry that the structure's symmetry forbids. Where it makes a site's atoms differ, the largest is given. An NQR line leaves out the hyperfine field of that order, which would split it.", "The remaining notes are on the crystal's structure and ground state.", "r²SCAN can give a metal moments that are too large, or that the real one lacks, and can choose the wrong order.", "r²SCAN's large moments on Mn made several metals' volumes over 5% too large in our tests."], "caution": "Some of these results are doubtful; see the notes after them.", "values": {"sites": {"La": {"Vzz_1e21_V_per_m2": 11.4, "asymmetry": 0.06, "isotope": "139La", "quadrupole_coupling_size_MHz": 56.9, "highest_NQR_line_MHz": 12.2}, "Mn": {"Vzz_1e21_V_per_m2": -8.09, "asymmetry": 0.69, "Vzz_axis": "at 34° to its shortest bond (to Ru)", "isotope": "55Mn", "quadrupole_coupling_size_MHz": 64.6, "highest_NQR_line_MHz": 18.0}, "Ru": {"Vzz_1e21_V_per_m2": 15.2, "asymmetry": 0.27, "isotope": "101Ru", "quadrupole_coupling_size_MHz": 169, "highest_NQR_line_MHz": 50.0}}}, "structure": {"cell": {"a": 6.021, "b": 5.868, "c": 6.826}, "sites": [["La", "4e", 0, 0.25, 0.6609], ["Mn", "4c", 0.25, 0.25, 0.25], ["Ru", "4a", 0, 0, 0]], "relaxed_in": "r²SCAN", "starting_structure": "a calculated one from the Alexandria database"}, "ground_state": {"method": "r²SCAN", "program": "dft", "energy_above_hull_meV_per_atom": 72, "magnetic_order": "antiferromagnetic", "kind_of_order_is_decided_in_this_method": false}, "notes_on_the_results": {"notes": ["By Löwdin's projections, Mn's d orbitals hold 5.43 electrons, and dxy + dx²−y² − (dxz + dyz)/2 − dz² is −0.06, with z along the axis of Vzz. These counts move charge from anions to cations, so they compare only between sites with like neighbours, and to about 0.03 electron. A positive imbalance makes Vzz more positive, but uneven p orbitals, which aren't counted, often outweigh it.", "At La and Ru, a coarser mesh of k-points may change the gradient by up to a quarter, or by 0.04 × 10²¹ V/m² where it is small.", "The remaining notes are on the crystal's structure and ground state.", "The magnetic order is undecided, since the lowest states are too close to rank with confidence."]}, "run_times": {"this_property": ["r²SCAN single point with electric field gradients, 2 runs (6 atoms, spin-polarised): 2.2 min (1,536 k-points) and 2.4 min (15×15×15 k-mesh) on 16 vCPUs (Intel Xeon).", "r²SCAN single point (6 atoms, 9×9×9 k-mesh, spin-polarised): 52 s on 16 vCPUs (Intel Xeon).", "Together these used 87 vCPU-minutes."]}}